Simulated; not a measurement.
{"formula": "Ba8Sn2Ge", "space_group": "C2/m", "property": "plasma frequency and Fermi velocity", "method": {"name": "r²SCAN", "program": "The DFT code and BoltzTraP2 26.3.1", "known_error": "In our tests on 28 metals, its plasma frequencies missed the measured ones by 13% in the median and were mostly too high, most of all in the magnets Fe and FeSn, at 1.7 and 2.6 times the measured."}, "notes": ["BoltzTraP2 interpolated the bands from 352 irreducible k-points. The sums over the Fermi surface are at 300 K, without spin–orbit coupling. The plasma frequency is Drude's, unscreened. All electrons are taken to have one mean free path λ, which isn't calculated. Correlations that make electrons heavier are left out.", "These are the figures of the magnetic order that is given, and can change much with that order."], "caution": "The crystal's structure or ground state is in some doubt; see the notes after the results.", "values": {"plasma_frequency_eV": 1.22, "rms_fermi_velocity_1e5_m_per_s": 2.51, "resistivity_times_mean_free_path_1e-16_ohm_m2": 90.8, "lowest_plasma_frequency_eV": 0.79, "highest_plasma_frequency_eV": 1.57, "resistivity_times_mean_free_path_along_best_axis_1e-16_ohm_m2": 59.0, "resistivity_times_mean_free_path_along_worst_axis_1e-16_ohm_m2": 182, "spin_polarisation_of_current_percent": 64}, "structure": {"cell": {"a": 22.668, "b": 5.753, "c": 7.992, "beta": 106.1}, "sites": [["Ba", "4i", 0.0897, 0, 0.4334], ["Ba", "4i", 0.1578, 0, 0.9735], ["Ba", "4i", 0.28, 0, 0.6809], ["Ba", "4i", 0.4701, 0, 0.1885], ["Sn", "4i", 0.3204, 0, 0.2787], ["Ge", "2a", 0, 0, 0]], "relaxed_in": "r²SCAN", "starting_structure": "a calculated one from the Alexandria database"}, "ground_state": {"method": "r²SCAN", "program": "dft", "energy_above_hull_meV_per_atom": 66, "magnetic_order": "ferromagnetic", "kind_of_order_is_decided_in_this_method": false}, "notes_on_the_results": {"notes": ["The plasma frequency is 1.57 eV along b, 1.18 at 9° from a and 0.79 at 9° from the normal to the ab plane, with a root mean square of 1.22.", "The resistivity times λ is 59.0 × 10⁻¹⁶ Ω m² along b, 94.1 at 3° from a and 182 at 3° from the normal to the ab plane, with a harmonic mean of 90.8.", "The mean plasma frequency is 1.11 eV for the majority spin and 0.52 eV for the minority spin, which add in squares. In these sums the two spins have 0.32 and 0.09 states per eV and atom, with root-mean-square velocities of 2.57 and 2.29 × 10⁵ m/s. With one relaxation time, the current's spin polarisation is 64%, in favour of the majority spin.", "The remaining notes are on the crystal's structure and ground state.", "The magnetic order is undecided, since the lowest states are too close to rank with confidence. DFT often gives a metal weak moments that the real one lacks, so this one's may not be real."]}, "run_times": {"this_property": ["r²SCAN single point with band energies, 5 runs (11 atoms, 240 k-points, spin-polarised): from 48 s (bands at 57 k-points) to 1.9 min (bands at 320 k-points) on 16 vCPUs (AMD EPYC), summing to 6.1 min.", "BoltzTraP2, band interpolation and Boltzmann transport, 3 runs (11 atoms): from 4 s (10 bands, 57 irreducible k-points) to 4 s (11 bands, 352 irreducible k-points) on 4 vCPUs (AMD EPYC), summing to 12 s.", "Together these used 98 vCPU-minutes."]}}